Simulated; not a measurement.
{"formula": "Cs3Pr2TbTe6", "space_group": "C2/m", "property": "electric field gradients and quadrupole couplings", "method": {"name": "r²SCAN+rVV10", "program": "our DFT code", "known_error": "In our tests on 74 crystals, 83 quadrupole couplings of various elements lay typically 10% from the measured ones, and within 25% four times in five, though small ones can be far off."}, "notes": ["The gradients are for atoms at rest. Vzz is the tensor's principal value of largest size. A coupling is the size of eQVzz/h, for the isotope's tabulated quadrupole moment Q (Stone, IAEA, INDC(NDS)-0833, 2021). A site's number counts its element's sites in the structure's order.", "Spin–orbit coupling is left out, which can move the gradients at and beside Te. In our tests it moved some heavy elements' by next to nothing, and Bi's in Bi₂Se₃ by over half.", "Any hyperfine field from the 4f moments of Pr and Tb is left out.", "The remaining notes are on the crystal's structure and ground state.", "Pr and Tb are calculated as trivalent, with their 4f electrons held in the core, so those moments and levels are left out. Their PAW files are pslibrary's, regenerated with an added f projector that was set by agreement with VASP.", "The gap in r²SCAN+rVV10 is typically 20 to 30% too narrow, by our tests.", "With spin–orbit coupling a gap in r²SCAN+rVV10 is usually too narrow, so it needn't be nearer the real one than the gap without.", "The ground state's values with spin–orbit coupling are our DFT code's without it, plus the changes that VASP finds in r²SCAN, since our DFT code can't add it with our PAW files that hold 4f electrons in the core."], "caution": "The crystal's structure or ground state is in some doubt; see the notes after the results.", "values": {"sites": {"Cs1": {"Vzz_1e21_V_per_m2": -9.25, "asymmetry": 0.02, "Vzz_axis": "at 42° to its shortest bond (to Te)", "isotope": "133Cs", "quadrupole_coupling_size_MHz": 0.767, "highest_NQR_line_MHz": 0.164}, "Cs2": {"Vzz_1e21_V_per_m2": -9.18, "asymmetry": 0.02, "Vzz_axis": "at 42° to its shortest bond (to Te)", "isotope": "133Cs", "quadrupole_coupling_size_MHz": 0.762, "highest_NQR_line_MHz": 0.163}, "Pr": {"Vzz_1e21_V_per_m2": null}, "Tb": {"Vzz_1e21_V_per_m2": null}, "Te1": {"Vzz_1e21_V_per_m2": 1.24, "asymmetry": 0.02}, "Te2": {"Vzz_1e21_V_per_m2": 1.19, "asymmetry": 0.3}}}, "structure": {"cell": {"a": 7.98, "b": 13.823, "c": 9.267, "beta": 106.69}, "sites": [["Cs", "2a", 0, 0, 0], ["Cs", "4g", 0, 0.3302, 0], ["Pr", "4h", 0, 0.1663, 0.5], ["Tb", "2d", 0, 0.5, 0.5], ["Te", "4i", 0.2411, 0, 0.6973], ["Te", "8j", 0.2276, 0.3376, 0.6958]], "relaxed_in": "r²SCAN+rVV10", "starting_structure": "a calculated one from the Alexandria database"}, "ground_state": {"method": "r²SCAN+rVV10", "program": "our DFT code", "energy_above_hull_meV_per_atom": 3, "magnetic_order_without_4f_moments": "none"}, "notes_on_the_results": {"notes": ["In 10²¹ V/m², Vzz comes out as +1.24 (asymmetry 0.12) at Pr and +0.32 (asymmetry 0.02) at Tb. That isn't given as a value, since the 4f electrons are frozen as a round shell, which leaves out their own gradient.", "The remaining notes are on the crystal's structure and ground state.", "The ground state's band edges weren't searched for again with spin–orbit coupling, so its gap with that may be too wide."]}, "run_times": {"this_property": ["Our DFT code, r²SCAN+rVV10 single point with electric field gradients (12 atoms, 100 k-points): 22 s on 16 vCPUs (Intel Xeon)."]}}